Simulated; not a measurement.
{"compound": "Fe(C7H7O)2", "formula": "C14H14FeO2", "g_per_mol": 270.1, "ligands_with_charges_guessed_from_their_bond_lengths": {"C7H7O": "CC([O-])=C1C=CC=C1, bound by 5 C"}, "crystal": "The start is a measured structure (at 90 K, Anna M. Makal et al., 2010, doi:10.1021/ic9019958; COD 4315444). As it's used here, it's in P2_1/c and is made of molecules, with 4 C14H14FeO2 in a primitive cell.", "method": "Plane-wave PAW DFT in VASP 6.6.1, at 520 eV, without spin–orbit coupling. rev-vdW-DF2 relaxed the crystal, with its cell and in its starting symmetry unless a mode at Γ proved clearly unstable, and the free molecule. r²SCAN-D4, r²SCAN+rVV10 and, in all but the dearest crystals, PBE0-D4 are single points on those structures. The compound is taken to stay this crystal and to evaporate whole: melting, other crystal forms, the loss of a ligand and decomposition weren't calculated, so a value doesn't show that it can be sublimed. Each molecule is in a cube that keeps it over 9 Å from its images, with a dipole correction. The crystal's k-mesh is 3×2×1 for its energies, in a primitive cell of 5.8×12.8×14.8 Å, and repeats over at least 10.5 Å for its relaxation. PBE0's exact exchange is cut off at 7 Å in both phases. No larger or smaller molecule was tried in the vapour. Every method shares rev-vdW-DF2's harmonic vibrations. The crystal has no thermal expansion or disorder, which overstates the entropy of sublimation and the pressure. The gas is ideal, with one conformer and any mirror image. Above its melting point the real pressure is the liquid's, which is lower. The vibrations come from finite differences, of 0.015 Å in the gas and 0.015 Å in the crystal, in a cell of 248 atoms at one k-point, with Phonopy and no dipole–dipole correction. Imaginary modes count as real, and none as under 8 cm⁻¹. By our own approximation, each group that can turn has a weak further spring, so that its entropy tends to a free rotor's and doesn't grow without limit.", "known_errors": ["In a check against measurements, rev-vdW-DF2 met our marks for enthalpies and temperatures, but missed our mark for changes between like compounds. They're mostly halides, carbonyls, cyclopentadienyls and β-diketonates, with no amide or alkoxide. Some vibrations, single points and gases' shapes were redone after its first scores.", "On 69 measured crystals the enthalpy's mean error was 13% in rev-vdW-DF2, 13% in r²SCAN-D4, 19% in r²SCAN+rVV10 and 11% in PBE0-D4, with biases of +8%, +3%, +17% and +3%. Part of that is the measurements', as two of one compound differ by 13% on average, in the 39 that have several. In rev-vdW-DF2 the change between 92 like pairs was off by 14 kJ/mol (81% of its mean size), with the right sign in 40 of the 53 changes of 10 kJ/mol or more.", "On 29, the kelvins at which a measured pressure is reached were off by 8%, 12%, 8% and 12%, in that order of methods, and the pressures by a mean 1.0, 1.6, 1.0 and 1.7 powers of ten. For the 16 metal-organics, hypothetical packings included, log10 of the calculated pressure over the measured one averaged +1.2, +1.9, +0.1 and +2.4, and 9 M(acac)3's entropies of sublimation were 12 to 20% too high, which r²SCAN+rVV10's high enthalpies offset.", "Hypothetical packings were off by 24% in 25 enthalpies and 15% in 6 temperatures, in rev-vdW-DF2. The worst temperature, ZrBr4's, was off by -44%.", "A second DFT program, our DFT code, repeated 44 early crystals' static energies on the same structures. It differed by a mean 1.5% in r²SCAN+rVV10, but was always lower in rev-vdW-DF2: by 4 to 7% for compounds with carbon, and by up to 18% for halides.", "In small crystals, 680 eV (six tested) or finer grids (five) moved the static energies by 0.6% at most. Another 3 Å on the least vacuum and the mesh's least repeat (eleven) moved them by up to 0.3%, or 2% in SbI3. A larger cell for the vibrations moved six crystals' entropies by up to 1.6%, and their lowest optical modes by up to 7%, but in 39 whose first cell had forces of over 0.04 eV/Å it moved the entropy by up to 6%, and in 17 of those a low mode by 10 to 58%. ", "For a random 30 early molecules of over 35 atoms, a longer search of the gas's shapes, from another seed, gained at most 0.6 kJ/mol (0.3% of the static energy). "], "spin": {"net_unpaired_electrons": "0", "about": "No other spin of the crystal's own molecule was calculated."}, "sublimation": [{"change": "Fe(C7H7O)2, crystal → Fe(C7H7O)2, gas", "static_energy_kJ_per_mol": {"rev-vdW-DF2": 132.1, "r²SCAN-D4": 122.8, "r²SCAN+rVV10": 140.9, "PBE0-D4": 115.2, "range": "25.7 kJ/mol, 20% of their mean size"}, "enthalpy_at_298_K_kJ_per_mol": {"rev-vdW-DF2": 125.6, "r²SCAN-D4": 116.3, "r²SCAN+rVV10": 134.4, "PBE0-D4": 108.7, "range": "25.7 kJ/mol, 21% of their mean size"}, "entropy_at_298_K_and_1_bar_J_per_mol_K": 231, "zero_point_change_kJ_per_mol": -5.5}], "vapour_pressure_over_the_crystal": {"°C": [25, 125, 175, 225], "log10_Pa": {"r²SCAN-D4": [-3.3, 1.8, 3.4, 4.8], "r²SCAN+rVV10": [-6.5, -0.6, 1.3, 2.9], "PBE0-D4": [-2.0, 2.8, 4.3, 5.6]}, "K_at_which_it_is_133_Pa_(1_Torr)": {"rev-vdW-DF2": 441, "r²SCAN-D4": 408, "r²SCAN+rVV10": 472, "PBE0-D4": 381, "range": "91 K, 21% of their mean size"}}, "parts_of_the_first_static_energy_kJ_per_mol": {"parting_the_rigid_molecules_in_rev-vdW-DF2": 148.9, "their_relaxing_in_the_gas_in_rev-vdW-DF2": -16.8, "the_D4_term_of_r²SCAN-D4": 63.6, "the_D4_term_of_PBE0-D4": 106.5}, "in_rev-vdW-DF2": {"mean_bonds_Å": {"measured": {"Fe–C": 2.05}, "relaxed_crystal": {"Fe–C": 2.038}, "gas": {"Fe–C": 2.036}}, "crystal": {"density_g_per_cm3": 1.64, "short_contacts_between_molecules_Å": {"O···H": 2.37, "C···C": 3.31, "H···H": 2.21, "Fe···C": 4.39}, "lowest_optical_modes_at_Γ_cm-1": "23 31 31 41 46 47 51 52 54 59 60 63", "space_group": "P2_1/c", "hall_symbol": "-P 2ybc", "cell_Å_and_degrees": [5.796, 12.8, 14.753, 90.0, 90.952, 90.0], "fractional_sites": "Fe 0.7420 0.0343 0.2506; O 0.1679 0.1196 0.0706; O 0.0462 0.8829 0.4251; C 0.9616 0.1375 0.0867; C 0.8343 0.8881 0.4107; C 0.7834 0.1476 0.0118; C 0.6705 0.8811 0.4891; C 0.8707 0.1467 0.3372; C 0.6464 0.1760 0.3036; C 0.4985 0.9367 0.1953; C 0.7218 0.9112 0.1613; C 0.0177 0.1319 0.2614; C 0.6513 0.1787 0.2069; C 0.5060 0.9272 0.2917; C 0.8712 0.8879 0.2366; C 0.8831 0.1525 0.1800; C 0.7380 0.8965 0.3182; H 0.7340 0.2307 0.0064; H 0.6257 0.1029 0.0262; H 0.8565 0.1223 0.9474; H 0.6842 0.8004 0.5155; H 0.4894 0.8963 0.4705; H 0.7277 0.9349 0.5431; H 0.9159 0.1340 0.4084; H 0.4962 0.1917 0.3446; H 0.3523 0.9645 0.1547; H 0.7695 0.9127 0.0900; H 0.1976 0.1076 0.2631; H 0.5050 0.1943 0.1616; H 0.3613 0.9394 0.3367; H 0.0525 0.8662 0.2345"}, "gas": {"Fe(C7H7O)2": {"search": "The learned potential OrbMol-v2 relaxed 40 shaken starts, with any groups turned, and no other isomer tried. DFT relaxed the shape that it has in the crystal's start, and the potential's lowest. The second ended lower, by 6.1 kJ/mol. One ring was then turned halfway to its next atom and it was relaxed again, which gained under 0.3 kJ/mol, if anything.", "ligand_atoms_at_bonding_distance": "Fe has 10 C", "dipole_D": 5.45, "symmetry_within_0.3_Å": {"symmetry_number": 1, "is_chiral": true}, "lowest_modes_cm-1": "36 63 71 88 95 118 158 181 188 191 193 310", "structure_Å": "Fe -0.789 -0.058 -0.008; O 2.547 -0.286 -1.665; O 0.996 2.202 2.407; C 1.455 -0.794 -1.940; C 1.252 1.068 1.996; C 1.353 -2.212 -2.457; C 2.662 0.623 1.690; C -1.262 1.625 -1.073; C -2.044 0.508 -1.517; C -1.989 -0.745 1.499; C -1.065 -1.763 1.090; C 0.116 1.295 -1.226; C -1.151 -0.520 -1.949; C -1.240 0.396 1.921; C 0.260 -1.252 1.257; C 0.200 -0.037 -1.774; C 0.160 0.090 1.777; H 0.956 -2.212 -3.485; H 0.656 -2.806 -1.843; H 2.345 -2.677 -2.450; H 2.760 0.359 0.623; H 2.917 -0.278 2.273; H 3.360 1.432 1.936; H -1.651 2.550 -0.653; H -3.130 0.443 -1.500; H -3.073 -0.820 1.463; H -1.328 -2.743 0.699; H 0.970 1.910 -0.950; H -1.441 -1.498 -2.326; H -1.629 1.349 2.268; H 1.183 -1.772 1.005"}}}, "run_times": ["r²SCAN single point on a molecule, to choose its spin, in VASP (31 atoms): 70 s on 16 vCPUs (AMD EPYC).", "rev-vdW-DF2 relaxation of a crystal and its cell in VASP (124 atoms): 1,061 s on 16 vCPUs (AMD EPYC).", "rev-vdW-DF2 force constants of a crystal by finite differences in VASP, 11 runs (248 atoms): 2,227 to 6,222 s each on 32 vCPUs (AMD EPYC, Intel Xeon).", "phonons and free energies from the force constants, in Phonopy, 2 runs (124 atoms): 6 to 7 s each on 4 vCPUs (AMD EPYC, Intel Xeon).", "single points on a crystal, up to r²SCAN+rVV10, in VASP (124 atoms): 875 s on 16 vCPUs (AMD EPYC).", "single points on a crystal, up to PBE0, in VASP (124 atoms): 4,404 s on 32 vCPUs (Intel Xeon).", "rev-vdW-DF2 single point on a molecule in its crystal's shape, in VASP (31 atoms): 110 s on 16 vCPUs (AMD EPYC).", "a search of a molecule's shapes, with the learned potential OrbMol-v2 (31 atoms): 255 s on 8 vCPUs (AMD EPYC).", "rev-vdW-DF2 relaxation of a molecule in VASP, 3 runs (31 atoms): 802 to 1,395 s each on 16 vCPUs (AMD EPYC, Intel Xeon).", "rev-vdW-DF2 force constants of a molecule by finite differences in VASP, 4 runs (31 atoms): 1,228 to 5,503 s each on 16 vCPUs (AMD EPYC).", "single points on a molecule, up to r²SCAN+rVV10, in VASP (31 atoms): 359 s on 16 vCPUs (AMD EPYC).", "single points on a molecule, up to PBE0, in VASP (31 atoms): 315 s on 16 vCPUs (AMD EPYC)."]}